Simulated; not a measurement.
{"formula": "GeSi", "space_group": "F-43m", "property": "point defect", "of": {"defect": "interstitial Pd"}, "method": {"name": "HSE06 supercell at one k-point, with the atoms relaxed from where r²SCAN left them after a search in PBEsol, and corrected for its size, with r²SCAN's changes of energy in a larger supercell of 128 atoms", "program": "VASP 6.6.1, with our DFT code for the band gap and the permittivities, our DFT code for the step to the valence-band top, and pydefect 0.10.1 for the correction", "known_error": "Twelve levels of V to Ni in five semiconductors, none an oxide or halide, lay 0.2 eV too near the valence band on average and up to 0.75; those tests had no larger supercell, no relaxation in the hybrid and no 4d or 5d guest. This method failed a later check on impurities of many sorts, though it would have passed without the cases in Ge. It missed 11 of 52 measured levels, and we allowed at most a fifth. With each missed one put at a band edge, it was off by 17% of the gap on average, and a guess of mid-gap by 24%. That leaves out 54 more, which it hadn't settled or hadn't been run for. Of the 33 in hosts other than Ge it missed 2, and was off by 9%, against that guess's 24%. Any check of this hybrid's levels against measurement, here or in the notes, used r²SCAN's step from the supercell's highest filled level to the valence-band top. None was repeated with the hybrid's own step, which is used here. That step is calculated in our DFT code, and is taken to be the same in VASP."}, "notes": ["Only its likeliest places were calculated, so a lower one may have been missed. Only the nearest neighbours are listed, so longer bonds may be left out."], "caution": "Some of these results are doubtful; see the notes after them.", "structure": {"cell": {"a": 5.545}, "sites": [["Ge", "4a", 0, 0, 0], ["Si", "4c", 0.25, 0.25, 0.25]], "relaxed_in": "r²SCAN", "starting_structure": "a calculated one from the Materials Project"}, "values": {"host_band_gap_eV": 1.1, "stable_charges": [0], "further_charges_may_be_stable": true, "transition_levels": []}, "ground_state": {"method": "r²SCAN", "program": "our DFT code", "energy_above_hull_meV_per_atom": 13, "magnetic_order": "none"}, "notes_on_the_results": {"notes": ["Charges from +4 to 0 were calculated, in a supercell of 54 atoms whose images lie 11.8 Å apart. There, at one mean-value k-point, away from Γ, VASP relaxed 19 defect structures with PBEsol, and then, with r²SCAN, the best at each charge that the defect held. A relaxation stops, often at its first step in the second functional, once it is predicted to gain under 4 meV more in the first or 8 meV in the second, and that gain is counted. One that runs out of steps may have up to 50 meV left. The size correction (after Kumagai and Oba) uses a static permittivity of 13.0.", "VASP then relaxed the perfect cell and five of the defect's structures in HSE06, on the same lattice. The perfect cell's atoms hardly moved. The valence-band top is the perfect cell's highest level, moved by HSE06's own step from its k-point to the true top, and the gap of 1.1 eV is HSE06's by our DFT code. The step from the perfect cell's highest filled level to the valence-band top is 0.26 eV, by two HSE06 runs in our DFT code on r²SCAN's structures: the perfect supercell at its one k-point, and the crystal's own cell on a k-mesh. Having only one k-point shifts that level, usually downwards through the exact exchange, and counting the step from it cancels that error.", "With r²SCAN, VASP also relaxed the states that are stable or nearly so in a larger supercell, of 128 atoms whose images lie 15.7 Å apart, and corrected them likewise. That changed their energies by −0.01 eV at +1 and +0.02 eV at 0. HSE06 wasn't run in that cell, and its energies at those charges are given the same changes.", "The defect is neutral at every Fermi level, with no level found in the gap. No positive state was found to be stable in the gap (though the crossing (+1/0) lies only 0.06 eV inside the valence band). No negative state was found to be stable in the gap.", "Counting from the valence-band top, the study from r²SCAN's energies, in the same gap, has no level in the gap.", "At a charge of 0, it has 4 Si at 2.41 to 2.70 Å and 3 Ge at 2.61 to 2.63 Å.", "At a charge of +2 it can rearrange, but the best such structure that was found misses being stable by 0.20 eV where it comes nearest: it has 3 Si at 2.39 Å and 3 Ge at 2.47 to 2.55 Å.", "The defect's own relaxation in HSE06 gained 0.03 eV at +4, 0.01 eV at +3, 0.06 eV at +2, 0.01 eV at +1 and 0.00 eV at 0.", "Where Pd has a partly filled d or f shell, its levels are less sure, since its starting structures and spins come from semilocal functionals, and a hybrid too can misplace such a shell. No run was made at a negative charge, since the search stops where PBEsol shows no level of the defect's own for more electrons, so such a state isn't ruled out.", "Another form of this crystal is 5 meV per atom lower, so this one may be unstable to a distortion that this supercell can't hold.", "The functionals r²SCAN, HSE06 and DD-RSH-CAM agree that this defect stays neutral, with no donor or acceptor level. Further charges may be stable in each. These results aren't independent: each hybrid starts from r²SCAN's structures and spins and tries no other charge, and r²SCAN takes HSE06's band edges.", "The remaining notes are on the crystal's structure and ground state.", "At its size, the gap in r²SCAN is typically 20 to 40% too narrow, by our tests, and can be under half the real one."]}, "run_times": {"this_property": ["Our DFT code, r²SCAN single point (2 atoms, 6×6×6 k-mesh): 2 s on 4 vCPUs (AMD EPYC 9R05).", "Our DFT code, HSE06 single point with band energies (2 atoms, 7×7×7 k-mesh, bands at 3 k-points): 6 s on 16 vCPUs (AMD EPYC).", "Our DFT code, r²SCAN single point with band energies (2 atoms, 432 k-points, bands at 4 k-points): 3 s on 4 vCPUs (Intel Xeon 6975P-C).", "Our DFT code, r²SCAN DFPT Γ-point phonons, permittivity and Born charges with their ground state (2 atoms, 7×7×7 k-mesh, 10×10×10 k-mesh for the density and further k-points of its own for the field's response): 12 s on 4 vCPUs (Intel Xeon 6975P-C).", "pydefect, finite-size charge corrections, 25 runs: 2 to 3 s each on 4 vCPUs (AMD EPYC), summing to 61 s.", "Our DFT code, HSE06 single point of the perfect supercell for the step to the valence-band top (54 atoms, 1 k-point): 18 s on 16 vCPUs (Intel Xeon).", "Our DFT code, HSE06 single point with band edges for the step to the valence-band top (2 atoms, 576 k-points): 9 s on 16 vCPUs (Intel Xeon).", "Its runs, timed or not, include those on the perfect crystal, and the semilocal search for the defect's structures."]}}